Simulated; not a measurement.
{"material": "amorphous SiO₂/largely crystalline HfO₂ with an oxide layer of 50% Sr and 50% Zr", "family": "dipole layers between amorphous silica and largely crystalline hafnia", "design": {"dopant": "Zr", "codopant": "Sr", "share": 50}, "added_cations_1e14_per_cm2": {"Sr": 3.63, "Zr": 3.63}, "method": "Learned potentials made this structure. NEP89 quenched the two films, and PET-MAD relaxed them, and then, with every mass set to 25 u, melted the middle of the stack at 5000 K, held it at 3200 K for 4.5 ps, cooled it to 1400 K in 9 ps and then to 100 K, and relaxed it. r²SCAN at 500 eV (PAW, Γ point, dipole correction) then relaxed it for up to 12 steps, towards 0.12 eV/Å. Atoms tagged 0 stayed where the potentials put them, and those tagged 2 moved as one body. The undoped stacks' and crystalline oxides' values were calculated beforehand in the DFT code, with the same PAW files. A threshold shift is the vacuum step of a blank, which is the same stack with a layer of HfO₂, less this stack's.", "check_against_measurements": "This method missed its check: for six elements, differences between mean shifts were 0.32 V off, where 0.25 was allowed and predicting no change gives 0.44. That supports a large change's direction, and not its size. The other quantities are unchecked. Measured with Sr alone, in other stacks: the most negative of five caps of unknown dose (Kirsch et al., Applied Physics Letters, 2008), whose shifts were 0.25 to 0.6 V in size (Sivasubramani et al., VLSI Symposium 2007). No measured shift was compared for Zr.", "limits": "There is no silicon channel, gate metal or fixed charge, and the layer was put at the interface by hand. The potentials have no explicit long-range electrostatics. PET-MAD's energies favour large dipoles more than r²SCAN's do, so it probably exaggerates differences between layers. The slab's free faces can set its gap. The melt's height is fixed by an assumed volume for each oxide, which the added thickness mostly repeats.", "note": "This is one small glass. Its step scatters from glass to glass by 0.6 to 1.2 V, depending on the layer, so only the mean of many is a prediction. A state's shares are as the DFT code divides it among the atoms, and another division would give other shares.", "zero_of_the_shifts": "The blank only adds HfO₂ to HfO₂, which should shift nothing, yet its vacuum step lies 0.26 ± 0.05 V from that of the stack with no layer, for an unknown cause. So the zero of these shifts is unsure by about that much, and those from the blank were mostly more negative than the measured ones.", "threshold_shift_of_all_cells_V": {"mean": -0.602, "standard_error": 0.078, "cells": 128, "mean_from_the_stack_with_no_layer": -0.338}, "r2SCAN": {"vacuum_step_hafnia_less_silica_eV": -0.333, "slab_gap_eV": 4.189, "highest_filled_state_shares": {"O": 0.95, "Si": 0.0, "Hf": 0.04, "Zr": 0.01, "Sr": 0.01}, "lowest_empty_state_shares": {"O": 0.63, "Si": 0.13, "Hf": 0.11, "Zr": 0.05, "Sr": 0.08}, "threshold_shift_V": -1.666, "largest_force_left_eV_per_angstrom": 0.113, "dopants": {"Sr": {"effective_coordination_number": 5.38, "oxygen_bond_angstrom": 2.524, "share_of_its_oxygens_on_Si": 0.44, "share_of_its_oxygens_on_Hf": 0.61}, "Zr": {"effective_coordination_number": 5.72, "oxygen_bond_angstrom": 2.111, "share_of_its_oxygens_on_Si": 0.0, "share_of_its_oxygens_on_Hf": 0.9}}, "Si_O_Si_bridges": 45, "oxygens_on_one_Si": 6, "O_O_bonds": 0}, "HSE06_on_that_structure": {"vacuum_step_hafnia_less_silica_eV": -0.407, "slab_gap_eV": 5.209}, "structure_from_the_learned_potentials": {"cell_angstrom": [10.5, 10.5, 29.0], "elements": "O O O O Si O O Si O O O Si O O Si O O Si O O O O O O O O O O Si O Si O Si O O Si O Si O O O O Si O Si O O Si O O Si Si Si O O Si O O O O O Si Si O Si Si O Si Si Si O O O O O O O O O O O Hf Hf O Hf Hf O O O O O O O O O O O O O Hf O Hf O Hf O O O Hf O O O O Hf O O O O O Hf O Hf O Hf Hf Hf Hf Hf Hf Hf Hf O O O Hf Hf O O Hf O O O Hf O Hf O O O O O O Zr Sr O O Sr Zr O Zr O Zr Sr O O Sr", "tags": "10111101010011110011001101001001100010001001010101010111000000010100100111211111222121211122212122222212121112221111221211211111212212222222111211111111111111111111", "positions_angstrom": [[1.252, 2.025, 9.927], [8.316, 8.392, 5.586], [6.406, 0.238, 15.152], [3.079, 8.082, 11.837], [0.877, 3.286, 10.832], [9.571, 1.61, 14.024], [6.318, 6.711, 5.408], [3.917, 3.67, 10.485], [1.421, 1.264, 5.661], [3.92, 10.094, 10.308], [6.534, 1.057, 6.086], [5.37, 5.598, 6.099], [5.544, 8.14, 10.69], [4.371, 4.946, 9.596], [6.98, 8.515, 11.246], [2.337, 4.069, 10.813], [9.181, 1.003, 5.728], [1.27, 0.757, 8.958], [6.351, 0.913, 10.326], [9.407, 5.696, 12.966], [0.269, 9.429, 5.862], [5.67, 9.144, 5.894], [7.501, 7.277, 12.172], [3.442, 7.487, 9.281], [2.613, 5.385, 7.702], [7.211, 4.628, 11.919], [7.86, 4.992, 8.264], [8.038, 2.604, 7.444], [6.22, 3.597, 12.692], [3.978, 0.631, 5.862], [2.709, 4.539, 6.318], [8.876, 6.058, 10.329], [3.929, 8.446, 10.575], [3.137, 3.019, 6.615], [5.168, 0.045, 8.16], [8.206, 8.943, 8.486], [0.735, 10.109, 10.024], [0.126, 0.5, 6.245], [1.202, 4.577, 5.726], [2.591, 0.856, 8.032], [4.796, 3.559, 11.874], [9.595, 8.329, 7.908], [6.825, 8.054, 6.169], [5.932, 3.958, 14.245], [2.78, 1.459, 6.531], [4.194, 2.224, 9.738], [8.992, 4.563, 5.924], [8.264, 5.852, 11.838], [10.44, 6.802, 5.934], [8.975, 0.783, 11.238], [10.389, 5.257, 6.407], [10.371, 10.324, 11.441], [3.793, 6.082, 8.543], [0.877, 0.562, 12.511], [10.018, 3.9, 10.148], [7.377, 0.837, 11.584], [3.939, 5.173, 5.43], [8.042, 10.459, 7.921], [7.034, 8.044, 7.798], [0.086, 0.824, 7.857], [4.993, 6.322, 7.5], [9.786, 8.22, 6.292], [7.77, 4.099, 6.914], [8.028, 8.85, 10.065], [9.235, 4.966, 9.133], [4.872, 0.722, 9.618], [6.305, 4.276, 6.256], [5.329, 0.082, 6.537], [0.594, 1.852, 13.507], [7.97, 1.132, 6.809], [10.423, 5.112, 8.041], [9.978, 8.927, 12.096], [1.752, 7.074, 19.835], [10.125, 3.533, 19.908], [5.759, 7.022, 23.538], [0.893, 4.678, 15.412], [7.196, 10.482, 19.489], [9.737, 7.004, 19.928], [4.649, 10.481, 19.94], [3.677, 10.133, 16.086], [8.522, 1.771, 21.776], [1.802, 8.768, 23.164], [4.388, 0.019, 22.065], [4.627, 8.691, 18.035], [9.635, 3.521, 22.065], [8.107, 1.497, 15.347], [5.8, 5.266, 21.582], [7.262, 3.503, 19.296], [4.765, 3.494, 19.914], [5.296, 7.221, 15.523], [8.201, 7.017, 23.591], [2.949, 0.019, 23.589], [3.273, 5.269, 21.777], [9.016, 10.312, 15.9], [0.508, 7.021, 23.536], [0.12, 2.938, 17.576], [5.759, 3.518, 23.54], [0.551, 8.767, 21.58], [2.949, 3.518, 23.592], [1.801, 5.268, 23.164], [8.2, 0.018, 23.589], [7.054, 8.768, 23.166], [9.659, 5.441, 17.808], [1.802, 1.767, 23.165], [6.945, 5.084, 17.383], [0.55, 5.269, 21.578], [9.787, 0.014, 19.934], [8.664, 3.617, 17.705], [4.608, 5.685, 17.822], [3.272, 1.77, 21.776], [8.524, 8.768, 21.776], [8.521, 5.27, 21.774], [9.846, 5.764, 14.962], [7.018, 6.963, 19.377], [8.337, 6.813, 15.789], [0.242, 0.321, 17.79], [8.2, 3.52, 23.592], [5.8, 1.761, 21.583], [5.872, 5.128, 19.369], [0.549, 1.76, 21.581], [5.429, 5.253, 15.993], [1.946, 0.026, 19.765], [7.052, 1.767, 23.167], [6.037, 8.795, 19.499], [3.192, 7.016, 18.479], [0.433, 5.438, 19.489], [0.691, 1.648, 19.242], [8.742, 10.299, 18.006], [4.387, 3.52, 22.069], [0.691, 8.888, 19.428], [2.949, 7.018, 23.59], [5.8, 8.767, 21.582], [1.976, 5.219, 18.098], [9.638, 0.02, 22.063], [7.052, 5.269, 23.167], [3.272, 8.769, 21.775], [0.509, 3.521, 23.534], [4.387, 7.021, 22.066], [5.76, 0.02, 23.538], [0.508, 0.019, 23.536], [2.116, 8.698, 17.884], [1.89, 3.673, 16.748], [3.815, 3.984, 16.014], [9.638, 7.02, 22.063], [8.469, 3.509, 15.732], [9.764, 8.478, 17.911], [2.416, 1.986, 18.078], [7.03, 9.839, 12.249], [6.932, 2.058, 12.63], [4.541, 7.007, 19.986], [8.36, 7.021, 17.826], [1.041, 9.68, 15.787], [0.272, 7.45, 14.627], [1.702, 1.878, 14.696], [1.049, 7.147, 12.254], [6.063, 1.786, 19.402], [7.97, 1.642, 17.478], [5.451, 9.155, 16.164], [5.071, 1.296, 17.761], [3.393, 0.138, 18.271], [4.266, 1.79, 15.035], [7.136, 8.868, 17.503], [0.596, 3.098, 12.417], [8.558, 8.694, 14.111]]}, "structure_after_r2SCAN": {"cell_angstrom": [10.5, 10.5, 29.0], "elements": "O O O O Si O O Si O O O Si O O Si O O Si O O O O O O O O O O Si O Si O Si O O Si O Si O O O O Si O Si O O Si O O Si Si Si O O Si O O O O O Si Si O Si Si O Si Si Si O O O O O O O O O O O Hf Hf O Hf Hf O O O O O O O O O O O O O Hf O Hf O Hf O O O Hf O O O O Hf O O O O O Hf O Hf O Hf Hf Hf Hf Hf Hf Hf Hf O O O Hf Hf O O Hf O O O Hf O Hf O O O O O O Zr Sr O O Sr Zr O Zr O Zr Sr O O Sr", "tags": "10111101010011110011001101001001100010001001010101010111000000010100100111211111222121211122212122222212121112221111221211211111212212222222111211111111111111111111", "positions_angstrom": [[1.268, 2.048, 9.877], [8.316, 8.392, 5.586], [6.227, 0.404, 14.761], [2.98, 8.086, 11.808], [0.921, 3.352, 10.703], [9.534, 1.955, 13.766], [6.318, 6.711, 5.408], [3.941, 3.674, 10.376], [1.421, 1.264, 5.661], [3.879, 10.113, 10.298], [6.534, 1.057, 6.086], [5.37, 5.598, 6.099], [5.463, 8.151, 10.647], [4.46, 4.96, 9.552], [6.908, 8.485, 11.183], [2.371, 4.131, 10.602], [9.181, 1.003, 5.728], [1.27, 0.757, 8.958], [6.343, 0.91, 10.275], [9.297, 5.63, 12.884], [0.269, 9.429, 5.862], [5.67, 9.144, 5.894], [7.41, 7.226, 12.074], [3.401, 7.481, 9.26], [2.613, 5.385, 7.702], [7.173, 4.597, 11.642], [7.86, 4.992, 8.264], [8.038, 2.604, 7.444], [6.258, 3.57, 12.495], [3.978, 0.631, 5.862], [2.709, 4.539, 6.318], [8.91, 6.094, 10.272], [3.844, 8.452, 10.557], [3.137, 3.019, 6.615], [5.168, 0.045, 8.16], [8.206, 8.943, 8.486], [0.777, 10.122, 10.039], [0.126, 0.5, 6.245], [1.202, 4.577, 5.726], [2.591, 0.856, 8.032], [4.783, 3.493, 11.78], [9.595, 8.329, 7.908], [6.825, 8.054, 6.169], [6.044, 3.911, 14.046], [2.78, 1.459, 6.531], [4.198, 2.228, 9.641], [8.992, 4.563, 5.924], [8.222, 5.836, 11.733], [10.44, 6.802, 5.934], [8.997, 0.702, 11.18], [10.389, 5.257, 6.407], [10.42, 10.298, 11.465], [3.793, 6.082, 8.543], [0.862, 0.655, 12.518], [9.992, 3.87, 10.101], [7.402, 0.779, 11.494], [3.939, 5.173, 5.43], [8.042, 10.459, 7.921], [7.034, 8.044, 7.798], [0.086, 0.824, 7.857], [4.993, 6.322, 7.5], [9.786, 8.22, 6.292], [7.77, 4.099, 6.914], [8.006, 8.828, 10.052], [9.235, 4.966, 9.133], [4.852, 0.717, 9.6], [6.305, 4.276, 6.256], [5.329, 0.082, 6.537], [0.579, 2.047, 13.378], [7.97, 1.132, 6.809], [10.423, 5.112, 8.041], [10.092, 8.913, 12.168], [1.505, 7.205, 19.27], [9.769, 3.681, 19.334], [5.479, 7.119, 22.977], [0.881, 4.78, 14.841], [6.962, 10.59, 18.952], [9.468, 7.024, 19.343], [4.414, 10.588, 19.39], [3.462, 10.234, 15.547], [8.242, 1.868, 21.215], [1.522, 8.865, 22.603], [4.108, 0.116, 21.504], [4.424, 8.802, 17.483], [9.356, 3.618, 21.504], [7.941, 1.742, 14.906], [5.52, 5.362, 21.021], [7.019, 3.553, 18.963], [4.472, 3.603, 19.336], [5.133, 7.371, 14.957], [7.921, 7.114, 23.029], [2.67, 0.115, 23.028], [2.993, 5.366, 21.216], [8.811, 10.53, 15.401], [0.229, 7.118, 22.975], [0.032, 3.12, 17.129], [5.479, 3.615, 22.979], [0.272, 8.864, 21.018], [2.67, 3.615, 23.031], [1.521, 5.365, 22.603], [7.921, 0.115, 23.027], [6.774, 8.864, 22.604], [9.534, 5.579, 17.187], [1.522, 1.863, 22.603], [6.804, 5.094, 17.089], [0.27, 5.366, 21.017], [9.558, 0.127, 19.375], [8.495, 3.714, 17.456], [4.501, 5.908, 17.28], [2.993, 1.867, 21.215], [8.244, 8.865, 21.214], [8.241, 5.366, 21.213], [9.593, 5.599, 14.941], [6.768, 7.094, 18.918], [7.853, 6.704, 15.418], [0.045, 0.447, 17.256], [7.92, 3.617, 23.031], [5.52, 1.857, 21.021], [5.623, 5.214, 18.887], [0.269, 1.857, 21.019], [5.415, 5.449, 15.558], [1.734, 0.116, 19.23], [6.772, 1.864, 22.605], [5.798, 8.913, 18.965], [2.974, 7.13, 17.91], [0.275, 5.551, 18.92], [0.523, 1.75, 18.687], [8.51, 10.422, 17.487], [4.107, 3.617, 21.507], [0.478, 9.019, 18.874], [2.67, 7.115, 23.029], [5.521, 8.863, 21.021], [1.848, 5.345, 17.574], [9.358, 0.116, 21.502], [6.773, 5.365, 22.605], [2.993, 8.866, 21.214], [0.23, 3.617, 22.973], [4.108, 7.117, 21.504], [5.48, 0.117, 22.977], [0.229, 0.116, 22.975], [1.902, 8.824, 17.335], [1.819, 3.743, 16.2], [3.769, 4.179, 15.534], [9.358, 7.116, 21.502], [8.467, 3.749, 15.402], [9.513, 8.614, 17.406], [2.272, 2.07, 17.576], [6.994, 9.811, 12.169], [7.009, 2.049, 12.507], [4.27, 7.109, 19.441], [8.117, 7.128, 17.419], [0.864, 9.769, 15.273], [-0.043, 7.422, 14.678], [1.65, 2.108, 14.592], [1.062, 6.955, 12.551], [5.815, 1.88, 18.886], [7.779, 1.829, 17.016], [5.24, 9.287, 15.619], [4.87, 1.385, 17.206], [3.181, 0.22, 17.72], [4.225, 1.937, 14.714], [6.95, 8.959, 16.974], [0.754, 3.245, 12.289], [8.396, 8.595, 14.031]]}, "run_times": ["melt and quench of 2 cells with the learned potential PET-MAD, 64 runs (164 atoms): 3,184 to 4,962 s each on 4 vCPUs (AMD EPYC, Intel Xeon).", "r²SCAN relaxation, 128 runs (164 atoms): 120 to 1,260 s each on 16 vCPUs (AMD EPYC, Intel Xeon).", "HSE06 single point, 4 runs (164 atoms): 461 to 1,024 s each on 16 vCPUs (AMD EPYC, Intel Xeon)."]}